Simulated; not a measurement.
{"material": "In₀.₁₂₅Ga₀.₈₇₅N/Al₀.₁₂₅Ga₀.₈₇₅N on GaN(10−10)", "family": "junctions of wurtzite nitrides and oxides", "design": {"substrate": "GaN", "face": "10-10", "first": "In0.125Ga0.875N", "second": "Al0.125Ga0.875N"}, "junction": "In₀.₁₂₅Ga₀.₈₇₅N/Al₀.₁₂₅Ga₀.₈₇₅N on GaN(10−10)", "substrate": "GaN", "face": "10-10", "method": "VASP. Each layer is strained to the substrate's lattice and relaxed in r²SCAN+rVV10. Its band edges are HSE06's, plus the shift that spin–orbit coupling gives the valence edge in r²SCAN. A superlattice of the two, relaxed in r²SCAN, lines them up. An alloy's conduction edge is the centre of its lowest unfolded valley.", "check_against_measurements": {"summary": "Against ten measured wurtzite junctions, all with GaN or ZnO as one side, changes in the barrier for holes were worse than predicting none. That comes from ScAlN on GaN, which missed a second-hand value (Jin et al., 2020, as quoted by Lonergan et al., 2026) by 0.79 eV. Our DFT code gives the same barrier within 0.01, and the cause is unchecked. Scandium was left out of these rules after that was seen. The other nine missed by 0.07 on average, where their measured barriers average only 0.11 and none is over 0.25, so they miss the bar too. Of four barriers for electrons, two came out at about half the measured value, and one at over twice it. Larger barriers are unchecked, and the gaps weren't scored.", "properties": {"barrier for electrons": {"bar": "missed, with only four measured junctions against the six needed, which were 0.18 eV off on barriers that average 0.33", "least_change_taken_as_resolved": "0.35 eV"}, "barrier for holes": {"bar": "missed, with an error in a change of 0.25 eV, or 0.09 without one junction with scandium, where predicting no change has 0.17 and the bar is half of that", "least_change_taken_as_resolved": "0.35 eV"}}, "failed": {"barrier for holes, counting one junction with scandium, which was then left out of the family": "an error in a change of 0.25 eV, against a bar of 0.09 and 0.17 for predicting no change"}}, "limits": "The atoms are at rest and the interfaces abrupt. Each layer is taken as coherent and uniform, whether or not it could be grown so. This method's gaps are mostly too small, by up to about 0.3 eV in cubic III–V compounds, 0.5 in cubic II–VI ones and 0.9 in ZnO, so it can close a narrow gap that is really open. An alloy's small cell can split its top valence bands without any strain, which lifts its valence edge. The small cell also mixes the valleys, so the conduction edge can lie 0.3 eV above the cell's lowest level, and is then uncertain by about 0.1.", "definition": "A barrier is the step in energy that a carrier meets in passing from the first layer into the second, as the mean of the superlattice's two interfaces. For electrons it is the second layer's conduction edge less the first's, and for holes the first layer's valence edge less the second's.", "barriers_eV": {"HSE06": {"electrons": 0.421, "holes": 0.213}, "HSE06 with spin–orbit coupling": {"electrons": 0.421, "holes": 0.228}}, "alignment_as_calculated": "of type I, with both carriers in the first layer, though its smaller barrier is near enough to zero for the method's error to change the type", "first_layer": {"material": "In0.125Ga0.875N", "cell": "one special quasirandom structure of 32 atoms", "unstrained_a_by_Vegards_law_A": 3.227, "mean_strain_in_plane_percent": -1.34, "strain_along_growth_axis_percent": 0.98, "mean_tensile_stress_in_plane_GPa": -5.3, "mean_bond_lengths_A": {"Ga–N": 1.946, "In–N": 2.091}, "band_gap_eV": {"HSE06": 2.783, "HSE06 with spin–orbit coupling": 2.769}, "HSE06_valleys_above_conduction_edge_eV": {"Γ": [0.0], "U": [2.37, 2.46, 2.37], "M": [3.15, 3.55, 3.15], "K": [3.44]}, "r2SCAN_splitting_of_top_two_valence_bands_by_strain_and_the_cells_low_symmetry_eV": 0.092, "structure_before_relaxing": {"cell_A": [[10.362, 0.0, 0.0], [0.0, 6.364, 0.0], [0.0, -3.182, 5.635]], "symbols": ["In", "N", "Ga", "N", "Ga", "N", "In", "N", "Ga", "N", "Ga", "N", "Ga", "N", "Ga", "N", "Ga", "N", "Ga", "N", "Ga", "N", "Ga", "N", "Ga", "N", "Ga", "N", "Ga", "N", "Ga", "N"], "positions_A": [[1.295, 0.0, 1.878], [3.238, 0.0, 1.878], [3.886, 1.591, 0.939], [0.648, 1.591, 0.939], [1.295, -1.591, 4.696], [3.238, -1.591, 4.696], [3.886, 0.0, 3.756], [0.648, 0.0, 3.756], [1.295, 3.182, 1.878], [3.238, 3.182, 1.878], [3.886, 4.773, 0.939], [0.648, 4.773, 0.939], [1.295, 1.591, 4.696], [3.238, 1.591, 4.696], [3.886, 3.182, 3.756], [0.648, 3.182, 3.756], [6.476, 0.0, 1.878], [8.419, 0.0, 1.878], [9.067, 1.591, 0.939], [5.829, 1.591, 0.939], [6.476, -1.591, 4.696], [8.419, -1.591, 4.696], [9.067, 0.0, 3.756], [5.829, 0.0, 3.756], [6.476, 3.182, 1.878], [8.419, 3.182, 1.878], [9.067, 4.773, 0.939], [5.829, 4.773, 0.939], [6.476, 1.591, 4.696], [8.419, 1.591, 4.696], [9.067, 3.182, 3.756], [5.829, 3.182, 3.756]]}, "structure_after_relaxing": {"cell_A": [[10.362, 0.0, 0.0], [0.0, 6.364, 0.0], [0.0, -3.182, 5.644]], "symbols": ["In", "N", "Ga", "N", "Ga", "N", "In", "N", "Ga", "N", "Ga", "N", "Ga", "N", "Ga", "N", "Ga", "N", "Ga", "N", "Ga", "N", "Ga", "N", "Ga", "N", "Ga", "N", "Ga", "N", "Ga", "N"], "positions_A": [[1.257, -0.0, 1.882], [3.356, -0.0, 1.784], [3.91, 1.598, 0.923], [0.583, 1.696, 0.879], [1.242, -1.6, 4.724], [3.18, -1.683, 4.78], [3.922, 0.0, 3.783], [0.6, 0.0, 3.869], [1.284, 3.182, 1.872], [3.254, 3.182, 1.893], [3.91, 4.765, 0.923], [0.583, 4.668, 0.879], [1.242, 1.6, 4.724], [3.18, 1.683, 4.78], [3.854, 3.182, 3.774], [0.648, 3.182, 3.734], [6.509, 0.0, 1.859], [8.462, 0.0, 1.884], [9.026, 1.614, 0.931], [5.864, 1.597, 0.916], [6.507, -1.613, 4.706], [8.437, -1.611, 4.714], [9.019, -0.0, 3.779], [6.028, -0.0, 3.747], [6.459, 3.182, 1.891], [8.397, 3.182, 1.906], [9.026, 4.75, 0.931], [5.864, 4.767, 0.916], [6.507, 1.613, 4.706], [8.437, 1.611, 4.714], [9.064, 3.182, 3.749], [5.817, 3.182, 3.752]]}}, "second_layer": {"material": "Al0.125Ga0.875N", "cell": "one special quasirandom structure of 32 atoms", "unstrained_a_by_Vegards_law_A": 3.172, "mean_strain_in_plane_percent": 0.41, "strain_along_growth_axis_percent": -0.27, "mean_tensile_stress_in_plane_GPa": 1.6, "mean_bond_lengths_A": {"Al–N": 1.899, "Ga–N": 1.949}, "band_gap_eV": {"HSE06": 3.417, "HSE06 with spin–orbit coupling": 3.418}, "HSE06_valleys_above_conduction_edge_eV": {"Γ": [0.0], "U": [2.02, 2.0, 2.02], "K": [2.81], "M": [3.0, 2.91, 3.0]}, "r2SCAN_splitting_of_top_two_valence_bands_by_strain_and_the_cells_low_symmetry_eV": 0.039, "structure_before_relaxing": {"cell_A": [[10.362, 0.0, 0.0], [0.0, 6.364, 0.0], [0.0, -3.182, 5.481]], "symbols": ["Al", "N", "Ga", "N", "Ga", "N", "Al", "N", "Ga", "N", "Ga", "N", "Ga", "N", "Ga", "N", "Ga", "N", "Ga", "N", "Ga", "N", "Ga", "N", "Ga", "N", "Ga", "N", "Ga", "N", "Ga", "N"], "positions_A": [[1.295, 0.0, 1.827], [3.238, 0.0, 1.827], [3.886, 1.591, 0.913], [0.648, 1.591, 0.913], [1.295, -1.591, 4.567], [3.238, -1.591, 4.567], [3.886, 0.0, 3.654], [0.648, 0.0, 3.654], [1.295, 3.182, 1.827], [3.238, 3.182, 1.827], [3.886, 4.773, 0.913], [0.648, 4.773, 0.913], [1.295, 1.591, 4.567], [3.238, 1.591, 4.567], [3.886, 3.182, 3.654], [0.648, 3.182, 3.654], [6.476, 0.0, 1.827], [8.419, 0.0, 1.827], [9.067, 1.591, 0.913], [5.829, 1.591, 0.913], [6.476, -1.591, 4.567], [8.419, -1.591, 4.567], [9.067, 0.0, 3.654], [5.829, 0.0, 3.654], [6.476, 3.182, 1.827], [8.419, 3.182, 1.827], [9.067, 4.773, 0.913], [5.829, 4.773, 0.913], [6.476, 1.591, 4.567], [8.419, 1.591, 4.567], [9.067, 3.182, 3.654], [5.829, 3.182, 3.654]]}, "structure_after_relaxing": {"cell_A": [[10.362, 0.0, 0.0], [0.0, 6.364, 0.0], [0.0, -3.182, 5.479]], "symbols": ["Al", "N", "Ga", "N", "Ga", "N", "Al", "N", "Ga", "N", "Ga", "N", "Ga", "N", "Ga", "N", "Ga", "N", "Ga", "N", "Ga", "N", "Ga", "N", "Ga", "N", "Ga", "N", "Ga", "N", "Ga", "N"], "positions_A": [[1.3, 0.0, 1.828], [3.205, -0.0, 1.865], [3.873, 1.584, 0.917], [0.676, 1.553, 0.935], [1.302, -1.588, 4.564], [3.26, -1.557, 4.544], [3.866, -0.0, 3.647], [0.67, 0.0, 3.615], [1.291, 3.182, 1.824], [3.24, 3.182, 1.824], [3.873, 4.78, 0.917], [0.676, 4.811, 0.935], [1.302, 1.588, 4.564], [3.26, 1.557, 4.544], [3.882, 3.182, 3.656], [0.654, 3.182, 3.659], [6.465, 0.0, 1.833], [8.416, -0.0, 1.826], [9.074, 1.586, 0.915], [5.827, 1.589, 0.917], [6.463, -1.582, 4.562], [8.422, -1.586, 4.563], [9.076, -0.0, 3.65], [5.769, 0.0, 3.653], [6.473, 3.182, 1.823], [8.431, 3.182, 1.82], [9.074, 4.778, 0.915], [5.827, 4.775, 0.917], [6.463, 1.582, 4.562], [8.422, 1.586, 4.563], [9.063, 3.182, 3.656], [5.836, 3.182, 3.656]]}}, "superlattice_before_relaxing": {"cell_A": [[10.362, 0.0, 0.0], [0.0, 6.364, 0.0], [0.0, 0.0, 22.246]], "symbols": ["In", "N", "Ga", "N", "Ga", "N", "In", "N", "Ga", "N", "Ga", "N", "Ga", "N", "Ga", "N", "Ga", "N", "Ga", "N", "Ga", "N", "Ga", "N", "Ga", "N", "Ga", "N", "Ga", "N", "Ga", "N", "In", "N", "Ga", "N", "Ga", "N", "In", "N", "Ga", "N", "Ga", "N", "Ga", "N", "Ga", "N", "Ga", "N", "Ga", "N", "Ga", "N", "Ga", "N", "Ga", "N", "Ga", "N", "Ga", "N", "Ga", "N", "Al", "N", "Ga", "N", "Ga", "N", "Al", "N", "Ga", "N", "Ga", "N", "Ga", "N", "Ga", "N", "Ga", "N", "Ga", "N", "Ga", "N", "Ga", "N", "Ga", "N", "Ga", "N", "Ga", "N", "Ga", "N", "Al", "N", "Ga", "N", "Ga", "N", "Al", "N", "Ga", "N", "Ga", "N", "Ga", "N", "Ga", "N", "Ga", "N", "Ga", "N", "Ga", "N", "Ga", "N", "Ga", "N", "Ga", "N", "Ga", "N", "Ga", "N"], "positions_A": [[1.257, 6.364, 1.882], [3.356, 6.364, 1.784], [3.91, 1.598, 0.923], [0.583, 1.696, 0.879], [1.242, 4.764, 4.724], [3.18, 4.681, 4.78], [3.922, 0.0, 3.783], [0.6, 0.0, 3.869], [1.284, 3.182, 1.872], [3.254, 3.182, 1.893], [3.91, 4.765, 0.923], [0.583, 4.668, 0.879], [1.242, 1.6, 4.724], [3.18, 1.683, 4.78], [3.854, 3.182, 3.774], [0.648, 3.182, 3.734], [6.509, 0.0, 1.859], [8.462, 0.0, 1.884], [9.026, 1.614, 0.931], [5.864, 1.597, 0.916], [6.507, 4.751, 4.706], [8.437, 4.753, 4.714], [9.019, 6.364, 3.779], [6.028, 6.364, 3.747], [6.459, 3.182, 1.891], [8.397, 3.182, 1.906], [9.026, 4.75, 0.931], [5.864, 4.767, 0.916], [6.507, 1.613, 4.706], [8.437, 1.611, 4.714], [9.064, 3.182, 3.749], [5.817, 3.182, 3.752], [1.257, 3.182, 7.526], [3.356, 3.182, 7.428], [3.91, 4.78, 6.567], [0.583, 4.878, 6.523], [1.242, 1.582, 10.368], [3.18, 1.499, 10.424], [3.922, 3.182, 9.427], [0.6, 3.182, 9.513], [1.284, -0.0, 7.516], [3.254, 6.364, 7.537], [3.91, 1.583, 6.567], [0.583, 1.486, 6.523], [1.242, 4.782, 10.368], [3.18, 4.865, 10.424], [3.854, 0.0, 9.417], [0.648, 0.0, 9.378], [6.509, 3.182, 7.503], [8.462, 3.182, 7.528], [9.026, 4.796, 6.575], [5.864, 4.779, 6.56], [6.507, 1.569, 10.35], [8.437, 1.571, 10.358], [9.019, 3.182, 9.423], [6.028, 3.182, 9.391], [6.459, 0.0, 7.535], [8.397, -0.0, 7.55], [9.026, 1.568, 6.575], [5.864, 1.585, 6.56], [6.507, 4.795, 10.35], [8.437, 4.793, 10.358], [9.064, 6.364, 9.393], [5.817, -0.0, 9.396], [1.3, -0.0, 13.116], [3.205, -0.0, 13.152], [3.873, 1.584, 12.205], [0.676, 1.553, 12.223], [1.302, 4.776, 15.852], [3.26, 4.807, 15.831], [3.866, -0.0, 14.935], [0.67, 0.0, 14.903], [1.291, 3.182, 13.112], [3.24, 3.182, 13.112], [3.873, 4.78, 12.205], [0.676, 4.811, 12.223], [1.302, 1.588, 15.852], [3.26, 1.557, 15.831], [3.882, 3.182, 14.944], [0.654, 3.182, 14.946], [6.465, -0.0, 13.12], [8.416, 6.364, 13.113], [9.074, 1.586, 12.202], [5.827, 1.589, 12.205], [6.463, 4.782, 15.849], [8.422, 4.778, 15.851], [9.076, 6.364, 14.938], [5.769, -0.0, 14.94], [6.473, 3.182, 13.111], [8.431, 3.182, 13.108], [9.074, 4.778, 12.202], [5.827, 4.775, 12.205], [6.463, 1.582, 15.849], [8.422, 1.586, 15.851], [9.063, 3.182, 14.943], [5.836, 3.182, 14.944], [1.3, 3.182, 18.595], [3.205, 3.182, 18.631], [3.873, 4.766, 17.684], [0.676, 4.735, 17.702], [1.302, 1.594, 21.331], [3.26, 1.625, 21.31], [3.866, 3.182, 20.414], [0.67, 3.182, 20.382], [1.291, 0.0, 18.591], [3.24, -0.0, 18.591], [3.873, 1.598, 17.684], [0.676, 1.629, 17.702], [1.302, 4.77, 21.331], [3.26, 4.739, 21.31], [3.882, 6.364, 20.423], [0.654, -0.0, 20.426], [6.465, 3.182, 18.6], [8.416, 3.182, 18.592], [9.074, 4.768, 17.681], [5.827, 4.771, 17.684], [6.463, 1.6, 21.329], [8.422, 1.596, 21.33], [9.076, 3.182, 20.417], [5.769, 3.182, 20.419], [6.473, 0.0, 18.59], [8.431, -0.0, 18.587], [9.074, 1.596, 17.681], [5.827, 1.593, 17.684], [6.463, 4.764, 21.329], [8.422, 4.768, 21.33], [9.063, 6.364, 20.422], [5.836, 0.0, 20.423]]}, "superlattice_after_relaxing": {"cell_A": [[10.362, 0.0, 0.0], [0.0, 6.364, 0.0], [0.0, 0.0, 22.246]], "symbols": ["In", "N", "Ga", "N", "Ga", "N", "In", "N", "Ga", "N", "Ga", "N", "Ga", "N", "Ga", "N", "Ga", "N", "Ga", "N", "Ga", "N", "Ga", "N", "Ga", "N", "Ga", "N", "Ga", "N", "Ga", "N", "In", "N", "Ga", "N", "Ga", "N", "In", "N", "Ga", "N", "Ga", "N", "Ga", "N", "Ga", "N", "Ga", "N", "Ga", "N", "Ga", "N", "Ga", "N", "Ga", "N", "Ga", "N", "Ga", "N", "Ga", "N", "Al", "N", "Ga", "N", "Ga", "N", "Al", "N", "Ga", "N", "Ga", "N", "Ga", "N", "Ga", "N", "Ga", "N", "Ga", "N", "Ga", "N", "Ga", "N", "Ga", "N", "Ga", "N", "Ga", "N", "Ga", "N", "Al", "N", "Ga", "N", "Ga", "N", "Al", "N", "Ga", "N", "Ga", "N", "Ga", "N", "Ga", "N", "Ga", "N", "Ga", "N", "Ga", "N", "Ga", "N", "Ga", "N", "Ga", "N", "Ga", "N", "Ga", "N"], "positions_A": [[1.249, 6.364, 1.851], [3.35, 6.364, 1.708], [3.92, 1.629, 0.895], [0.599, 1.716, 0.853], [1.257, 4.763, 4.729], [3.194, 4.689, 4.769], [3.914, -0.0, 3.729], [0.621, -0.0, 3.859], [1.292, 3.182, 1.882], [3.258, 3.182, 1.901], [3.92, 4.735, 0.895], [0.599, 4.648, 0.853], [1.257, 1.601, 4.729], [3.194, 1.675, 4.769], [3.866, 3.182, 3.775], [0.656, 3.182, 3.743], [6.523, -0.0, 1.873], [8.484, -0.0, 1.89], [9.035, 1.624, 0.945], [5.87, 1.601, 0.96], [6.512, 4.756, 4.71], [8.445, 4.757, 4.717], [9.037, 6.364, 3.782], [6.024, 6.364, 3.752], [6.471, 3.182, 1.921], [8.41, 3.182, 1.93], [9.035, 4.74, 0.945], [5.87, 4.763, 0.96], [6.512, 1.608, 4.71], [8.445, 1.607, 4.717], [9.073, 3.182, 3.764], [5.827, 3.182, 3.771], [1.258, 3.182, 7.573], [3.359, 3.182, 7.441], [3.914, 4.777, 6.562], [0.596, 4.868, 6.532], [1.25, 1.548, 10.401], [3.183, 1.479, 10.423], [3.923, 3.182, 9.453], [0.61, 3.182, 9.587], [1.293, -0.0, 7.515], [3.26, 6.364, 7.525], [3.914, 1.587, 6.562], [0.596, 1.496, 6.532], [1.25, 4.816, 10.401], [3.183, 4.885, 10.423], [3.865, 0.0, 9.398], [0.647, 0.0, 9.371], [6.516, 3.182, 7.5], [8.475, 3.182, 7.529], [9.038, 4.794, 6.573], [5.869, 4.777, 6.559], [6.508, 1.564, 10.329], [8.447, 1.566, 10.34], [9.026, 3.182, 9.426], [6.032, 3.182, 9.381], [6.465, -0.0, 7.52], [8.403, 0.0, 7.535], [9.038, 1.57, 6.573], [5.869, 1.587, 6.559], [6.508, 4.8, 10.329], [8.447, 4.798, 10.34], [9.066, 6.364, 9.37], [5.825, 0.0, 9.372], [1.291, 0.0, 13.149], [3.193, 0.0, 13.204], [3.859, 1.554, 12.228], [0.657, 1.534, 12.252], [1.293, 4.776, 15.853], [3.255, 4.804, 15.838], [3.863, -0.0, 14.959], [0.655, -0.0, 14.921], [1.282, 3.182, 13.104], [3.236, 3.182, 13.1], [3.859, 4.81, 12.228], [0.657, 4.83, 12.252], [1.293, 1.588, 15.853], [3.255, 1.56, 15.838], [3.874, 3.182, 14.94], [0.648, 3.182, 14.942], [6.451, 0.0, 13.103], [8.398, 6.364, 13.108], [9.065, 1.578, 12.189], [5.819, 1.585, 12.159], [6.456, 4.779, 15.844], [8.414, 4.776, 15.848], [9.062, 6.364, 14.936], [5.764, -0.0, 14.931], [6.462, 3.182, 13.08], [8.42, 3.182, 13.085], [9.065, 4.786, 12.189], [5.819, 4.779, 12.159], [6.456, 1.585, 15.844], [8.414, 1.588, 15.848], [9.054, 3.182, 14.931], [5.83, 3.182, 14.923], [1.294, 3.182, 18.569], [3.199, 3.182, 18.62], [3.868, 4.768, 17.687], [0.668, 4.739, 17.696], [1.294, 1.627, 21.304], [3.259, 1.645, 21.304], [3.865, 3.182, 20.393], [0.657, 3.182, 20.329], [1.283, -0.0, 18.595], [3.235, -0.0, 18.6], [3.868, 1.596, 17.687], [0.668, 1.624, 17.696], [1.294, 4.737, 21.304], [3.259, 4.719, 21.304], [3.873, 6.364, 20.438], [0.656, -0.0, 20.439], [6.459, 3.182, 18.602], [8.407, 3.182, 18.595], [9.065, 4.769, 17.683], [5.823, 4.773, 17.685], [6.462, 1.605, 21.347], [8.41, 1.601, 21.348], [9.069, 3.182, 20.421], [5.764, 3.182, 20.427], [6.468, -0.0, 18.604], [8.428, -0.0, 18.602], [9.065, 1.594, 17.683], [5.823, 1.591, 17.685], [6.462, 4.759, 21.347], [8.41, 4.763, 21.348], [9.06, 6.364, 20.447], [5.828, -0.0, 20.445]]}, "run_times": ["r²SCAN+rVV10 relaxation of a strained layer in VASP, 2 runs (32 atoms): 1,357 to 1,555 s each on 16 vCPUs (AMD EPYC).", "r²SCAN and HSE06 levels of a strained layer in VASP, 2 runs (32 atoms): 2,131 to 5,920 s each on 16 vCPUs (AMD EPYC).", "r²SCAN levels of a strained layer, without and with spin–orbit coupling, in VASP, 2 runs (32 atoms): 1,499 to 1,589 s each on 16 vCPUs (Intel Xeon).", "r²SCAN relaxation of the superlattice in VASP (128 atoms): 2,388 s on 60 vCPUs (AMD EPYC)."]}